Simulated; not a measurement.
{"formula": "Ba2YInSe5", "space_group": "Cmc2_1", "property": "piezoelectric response", "method": {"name": "r²SCAN+rVV10, from the Berry phases and stresses of strained cells, the Born charges and the vibrations at Γ, at 0 K, with the response to a field in r²SCAN", "program": "dft", "known_error": "In our tests of r²SCAN on three crystals like wurtzite, d₃₃ was 2 to 20% from the measured one, and a soft crystal's coefficients, or those whose electrons' and atoms' parts largely cancel, can be much further off."}, "notes": ["The coefficients are the independent ones of one domain, in Voigt's notation, with x along a and y in the plane of a and b. e is for a held strain, and d for a free crystal.", "The remaining notes are on the crystal's structure and ground state.", "The gap in r²SCAN+rVV10 is typically 20 to 30% too narrow, by our tests."], "structure": {"cell": {"a": 4.27, "b": 18.811, "c": 13.322}, "sites": [["Ba", "4a", 0, 0.1172, 0], ["Ba", "4a", 0, 0.1325, 0.3679], ["Y", "4a", 0, 0.2107, 0.6639], ["In", "4a", 0, 0.4482, 0.2449], ["Se", "4a", 0, 0.05, 0.6314], ["Se", "4a", 0, 0.291, 0.0238], ["Se", "4a", 0, 0.3129, 0.3127], ["Se", "4a", 0, 0.3568, 0.6813], ["Se", "4a", 0, 0.4948, 0.9163]], "relaxed_in": "r²SCAN+rVV10", "starting_structure": "a measured one from the Crystallography Open Database"}, "values": {"largest_longitudinal_e_C_per_m2": 0.21, "largest_longitudinal_d_pC_per_N": 4.5, "largest_shear_d_pC_per_N": 7.1, "size_of_hydrostatic_d_pC_per_N": 3.7, "largest_longitudinal_g_mV_m_per_N": 38.7, "largest_thickness_coupling_k2_percent": 0.6, "largest_shear_thickness_coupling_k2_percent": 0.7, "largest_clamped_film_e31f_C_per_m2": 0.24, "largest_harvesting_figure_GPa": 0.5, "e_C_per_m2": {"e15": 0.05, "e24": 0.13, "e31": 0.01, "e32": 0.27, "e33": 0.05}, "d_pC_per_N": {"d15": 1.5, "d24": 6.2, "d31": -0.9, "d32": 6.0, "d33": -1.4}, "elastic_constants_GPa": {"C11": 89.2, "C12": 23.5, "C13": 32.2, "C22": 54.7, "C23": 28.0, "C33": 61.0, "C44": 20.2, "C55": 33.8, "C66": 25.7}}, "ground_state": {"method": "r²SCAN+rVV10", "program": "dft", "energy_above_hull_meV_per_atom": 0, "magnetic_order": "none"}, "notes_on_the_results": {"notes": ["The longitudinal e is largest in size along (x, y, z) = (0.00, 0.79, 0.61), at +0.21 C/m². Of that, −0.12 comes from the electrons with the atoms held, and +0.33 from the atoms' shifts.", "A plate's most nearly longitudinal thickness vibration has a coupling k² of up to 0.6%, with the plate's normal along (x, y, z) = (0.00, 0.81, 0.59). Along it, the static permittivity with the cell held is 12.9, and the stiffness against stretching is 62 GPa. A shear thickness vibration's k² is up to 0.7%, with the normal along b. Its motion is along (x, y, z) = (0.00, 0.00, 1.00), with an e of 0.13 C/m² in size and a stiffness at zero field of 20.2 GPa. The static permittivity along that normal is 13.1.", "In a film that its substrate holds in the plane, the transverse coefficient e₃₁,f, which is the charge on its faces for a stretch in the plane, is up to 0.24 C/m² in size, with the film's normal along c. With that normal, e₃₁,f is +0.24 C/m² for a stretch along (x, y, z) = (0.00, 1.00, 0.00), against −0.01 for one across that. Of the +0.24, −0.03 comes from the electrons with the atoms held, and +0.27 from the atoms' shifts, to which the vibration at 123 cm⁻¹ (70% Se and 22% Ba, by kinetic energy) gives +0.20. The harvesting figure e₃₁,f²/ε is up to 0.5 GPa, with the normal along c, where the film's relative permittivity is 12.5.", "In size, the largest longitudinal d is 4.5 pC/N, along (x, y, z) = (0.00, 0.84, 0.55). The largest voltage coefficient g of a plate with electrodes on its faces, which is d over the free crystal's permittivity, both along its normal, is 38.7 mV m/N, along (x, y, z) = (0.00, 0.83, 0.55). The largest shear coefficient of any cut is 7.1 pC/N in size, with the field along (x, y, z) = (0.00, 0.51, 0.86), and the shear in a plane that contains the field. The hydrostatic coefficient, which is the polarisation that an equal pressure on all sides gives, is 3.7 pC/N in size. For a field along the polar axis, in whichever sense gives the larger result, the least of the three principal strain coefficients is −1.4 pC/N."]}, "run_times": {"this_property": ["r²SCAN+rVV10 finite-difference Γ-point phonons with their ground state (18 atoms, 40 k-points): 5.8 min on 16 vCPUs (AMD EPYC).", "r²SCAN DFPT permittivity and Born charges with their ground state (18 atoms, 40 k-points, further k-points of its own for the field's response): 90 s on 16 vCPUs (AMD EPYC).", "r²SCAN+rVV10 single point with Berry-phase polarisation, 7 runs (18 atoms, 192 k-points): 3.3 to 5.1 min each on 16 vCPUs (AMD EPYC), summing to 30 min.", "Together these used 10 vCPU-hours."]}}